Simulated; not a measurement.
{"material": "NbAu₂ on AlGaAs₂(110)", "family": "metallic compounds on III–V and II–VI semiconductors", "design": {"semiconductor": "AlGaAs2", "face": "(110)", "contact": "NbAu2"}, "name": "NbAu₂ on AlGaAs₂(110)", "semiconductor": "AlGaAs2", "semiconductor_face": "(110)", "contact": "NbAu2", "contact_structure": "relaxed from COD 1510446", "contact_space_group": "P6/mmm", "spin": "none, so any magnetic order is left out", "terminating_element": null, "segregated_element": null, "method": "Periodic cells of alternating semiconductor and contact, each with two interfaces and its own orientation of the contact, which takes the strain. The learned potential PET-MAD chose each cell's endings and arrangement. Our DFT code then relaxed all but the semiconductor's middle in r²SCAN (PAW, 480 eV). A barrier joins r²SCAN's Fermi level to the bulk's HSE06 band edges through the electrostatic potential in that middle, with spin–orbit coupling in the valence edge. It and the interface energy are means of the cell's two interfaces. The interface energy is against the bulk semiconductor and the strained contact, whose strain energy is the learned potential's, at the chemical potentials given, which are in the middle of any range that is left free, and against the pure element for any added atoms. That with no reservoir has each cell at the potentials that favour it least, of those that the two crystals allow with the difference between the two mixed elements held as given. A relaxation has settled once its forces are under 0.12 eV/Å and the next step promises under 0.03 eV, or once they are under 0.35 eV/Å and two steps have gained under 0.03 eV.", "check_against_measurements": {"summary": "This method failed its comparison with measurements on such contacts. Against 47 published barriers of cleanly laid contacts on III–V crystals, nearly all pure metals and two on an antimony-covered face, it was 0.30 eV off (root mean square), and 0.19 eV too low on average. The difference between two contacts on one crystal was 0.22 eV off, which is worse than the 0.17 eV of predicting none, though the difference between two semiconductors under one metal did beat that. These compounds, the ordered alloys and interface energies are unchecked. So these values are this method's, and aren't known to be a real contact's.", "properties": {}}, "notes": ["arsenic's chemical potential is against its layers as r²SCAN relaxed them, which lie much further apart than in grey arsenic", "every interface is clean and at 0 K; the search lets the outer 3 to 4 Å of each crystal mix, which for a reactive metal can take up most or all of the contact, as that may be only 11 Å thick", "the search is short and can miss the lowest arrangement, and the barriers have no image lowering or band bending", "the k-mesh is shifted to leave out the zone's centre, so states at a band's very edge aren't sampled; a negative barrier means that the Fermi level lies in the band, and its size is rough", "VASP supplied the band edges' small steps from the k-mesh to the true extrema, and the spin–orbit shift", "the two mixed elements' chemical potentials differ as the energies of formation of AlAs and GaAs do, or as nearly as the contact allows", "AlGaAs₂ is an ordered crystal, which stands for the alloy with equal parts", "a parent compound's calculated gap is 0.2 to 0.4 eV too narrow, so this crystal's is probably narrower than the real alloy's"], "caution": "Some of these results are doubtful; see the notes after them.", "electron_barrier_eV": 1.03, "hole_barrier_eV": 0.71, "hse06_band_gap_eV": 1.74, "interface_energy_J_per_m2": 1.15, "interface_energy_with_no_reservoir_J_per_m2": 1.22, "values_are": "means over the cells", "cells_without_a_result": 0, "barrier_standard_error_eV": 0.07, "barrier_standard_error_is": "from the 0.14 eV by which such a contact's cells usually scatter", "chemical_potentials_against_the_elements_eV": {"Al": -0.79, "Ga": -0.45, "As": -0.45, "Nb": -0.25, "Au": -0.13}, "cells": [{"contact_face": "(11-20)", "contact_strains_percent": [3.3, -0.5], "area_angstrom2": 45.5, "formula": "Al13As27Au23Ga14Nb12", "electron_barrier_eV": 0.99, "hole_barrier_eV": 0.75, "interface_energy_J_per_m2": 1.21, "k_mesh": [6, 4, 1], "largest_force_eV_per_angstrom": 0.075, "relaxation_settled": true, "thickest_mixed_layer_angstrom": 0.6, "contact_atoms": 35, "contact_atoms_over_3.6_angstrom_from_the_semiconductors": 20, "structure_from_the_learned_potential": {"lattice_angstrom": [[0.0, 5.667, 0.0], [-8.029, 0.0, 0.0], [2.182, -2.185, 40.552]], "species": ["Nb", "Nb", "Au", "Au", "Au", "Au", "Au", "Au", "Nb", "Nb", "Al", "As", "As", "As", "As", "Ga", "Ga", "Al", "Al", "As", "As", "Ga", "As", "Ga", "As", "Al", "Al", "As", "As", "Ga", "As", "Ga", "As", "Al", "Al", "As", "As", "Ga", "As", "Ga", "As", "Al", "Al", "As", "As", "Ga", "As", "Ga", "As", "As", "As", "Al", "Al", "Ga", "Ga", "As", "As", "As", "Al", "As", "Al", "Au", "Ga", "As", "Ga", "Au", "Au", "Nb", "Nb", "Au", "Au", "Au", "Au", "Au", "Au", "Nb", "Nb", "Nb", "Nb", "Au", "Au", "Au", "Au", "Nb", "Nb", "Au", "Au", "Au", "Au"], "cartesian_positions_angstrom": [[-1.336, 5.713, -15.383], [-1.329, 2.822, -15.32], [-6.691, 1.432, -15.17], [-6.763, 4.266, -15.064], [-3.992, 4.293, -14.953], [-3.96, 1.447, -14.894], [-0.408, 1.337, -13.046], [-1.851, 4.363, -13.065], [-5.614, 5.71, -12.82], [-5.751, 2.799, -12.774], [-2.928, 1.849, -12.588], [-7.648, 4.315, -11.876], [-3.909, 4.137, -11.619], [-6.006, 1.494, -10.303], [-2.009, 1.45, -10.152], [0.002, 5.729, -9.906], [-4.002, 5.763, -9.791], [-6.017, 2.79, -8.094], [-2.001, 2.82, -8.077], [-8.012, 4.22, -8.007], [-4.028, 4.201, -7.955], [-4.015, 0.0, -6.022], [-6.022, 1.422, -6.022], [0.0, 0.0, -6.022], [-2.007, 1.422, -6.022], [-6.022, 2.833, -4.015], [-2.007, 2.833, -4.015], [-4.015, 4.245, -4.015], [0.0, 4.245, -4.015], [-4.015, 0.0, -2.007], [-6.022, 1.422, -2.007], [0.0, 0.0, -2.007], [-2.007, 1.422, -2.007], [-6.022, 2.833, 0.0], [-2.007, 2.833, 0.0], [-4.015, 4.245, 0.0], [0.0, 4.245, 0.0], [-4.015, 0.0, 2.007], [-6.022, 1.422, 2.007], [0.0, 0.0, 2.007], [-2.007, 1.422, 2.007], [-6.022, 2.833, 4.015], [-2.007, 2.833, 4.015], [-4.015, 4.245, 4.015], [0.0, 4.245, 4.015], [-4.015, 0.0, 6.022], [-6.022, 1.422, 6.022], [0.0, 0.0, 6.022], [-2.007, 1.422, 6.022], [-4.02, 4.228, 8.022], [-0.005, 4.244, 8.031], [-6.026, 2.823, 8.033], [-2.014, 2.831, 8.04], [-0.049, 5.728, 9.988], [-3.991, 5.633, 10.025], [-6.004, 1.38, 10.034], [-2.056, 1.453, 10.086], [-0.064, 4.198, 11.888], [-6.001, 2.92, 11.922], [-3.927, 4.273, 12.097], [-1.987, 2.678, 12.241], [-5.517, 5.021, 14.02], [-0.189, 4.954, 14.21], [-6.222, 2.008, 14.212], [-2.908, 5.722, 14.432], [-1.012, 1.732, 14.39], [-1.767, 3.854, 16.004], [-6.956, 3.463, 16.234], [-6.892, 0.601, 16.275], [-4.149, 2.076, 16.251], [-4.291, 4.929, 16.434], [-0.648, 2.096, 18.138], [-0.594, 4.984, 18.277], [-5.893, 2.061, 18.513], [-5.908, 4.874, 18.594], [-3.19, 3.486, 18.59], [-3.19, 0.666, 18.616], [-7.194, 3.5, 20.792], [-7.204, 0.657, 20.758], [-1.744, 4.91, 20.743], [-1.733, 2.082, 20.694], [-4.429, 4.914, 20.834], [-4.449, 2.077, 20.819], [-3.181, 3.504, 23.149], [-3.186, 0.673, 23.144], [-5.898, 4.924, 23.038], [-5.874, 2.083, 23.077], [-0.599, 4.924, 23.16], [-0.58, 2.08, 23.124]]}, "structure_relaxed_in_r2scan": {"lattice_angstrom": [[0.0, 5.667, 0.0], [-8.029, 0.0, 0.0], [2.208, -2.202, 40.801]], "species": ["Nb", "Nb", "Au", "Au", "Au", "Au", "Au", "Au", "Nb", "Nb", "Al", "As", "As", "As", "As", "Ga", "Ga", "Al", "Al", "As", "As", "Ga", "As", "Ga", "As", "Al", "Al", "As", "As", "Ga", "As", "Ga", "As", "Al", "Al", "As", "As", "Ga", "As", "Ga", "As", "Al", "Al", "As", "As", "Ga", "As", "Ga", "As", "As", "As", "Al", "Al", "Ga", "Ga", "As", "As", "As", "Al", "As", "Al", "Au", "Ga", "As", "Ga", "Au", "Au", "Nb", "Nb", "Au", "Au", "Au", "Au", "Au", "Au", "Nb", "Nb", "Nb", "Nb", "Au", "Au", "Au", "Au", "Nb", "Nb", "Au", "Au", "Au", "Au"], "cartesian_positions_angstrom": [[-1.24, 5.682, -15.485], [-1.242, 2.887, -15.452], [-6.667, 1.454, -15.284], [-6.68, 4.285, -15.28], [-3.927, 4.321, -15.094], [-3.926, 1.483, -14.984], [-0.452, 1.381, -13.175], [-1.847, 4.36, -13.186], [-5.657, 5.631, -12.992], [-5.722, 2.862, -12.914], [-2.95, 1.852, -12.596], [-7.69, 4.319, -11.907], [-3.884, 4.241, -11.668], [-5.976, 1.518, -10.315], [-2.02, 1.452, -10.161], [0.031, 5.738, -9.949], [-4.005, 5.757, -9.762], [-6.036, 2.79, -8.112], [-2.006, 2.826, -8.086], [-8.021, 4.242, -8.013], [-4.038, 4.193, -7.934], [-4.015, 0.0, -6.022], [-6.022, 1.422, -6.022], [0.0, 0.0, -6.022], [-2.007, 1.422, -6.022], [-6.022, 2.833, -4.015], [-2.007, 2.833, -4.015], [-4.015, 4.245, -4.015], [0.0, 4.245, -4.015], [-4.015, 0.0, -2.007], [-6.022, 1.422, -2.007], [0.0, 0.0, -2.007], [-2.007, 1.422, -2.007], [-6.022, 2.833, 0.0], [-2.007, 2.833, 0.0], [-4.015, 4.245, 0.0], [0.0, 4.245, 0.0], [-4.015, 0.0, 2.007], [-6.022, 1.422, 2.007], [0.0, 0.0, 2.007], [-2.007, 1.422, 2.007], [-6.022, 2.833, 4.015], [-2.007, 2.833, 4.015], [-4.015, 4.245, 4.015], [0.0, 4.245, 4.015], [-4.015, 0.0, 6.022], [-6.022, 1.422, 6.022], [0.0, 0.0, 6.022], [-2.007, 1.422, 6.022], [-4.037, 4.239, 8.013], [-0.026, 4.247, 8.025], [-6.041, 2.829, 8.033], [-2.035, 2.835, 8.04], [-0.076, 5.743, 9.974], [-4.031, 5.629, 10.026], [-6.039, 1.382, 10.028], [-2.089, 1.45, 10.082], [-0.076, 4.245, 11.88], [-6.057, 2.917, 11.918], [-4.005, 4.243, 12.051], [-2.007, 2.765, 12.182], [-5.312, 5.108, 14.033], [-0.049, 4.948, 14.23], [-6.385, 2.064, 14.227], [-2.865, 5.894, 14.669], [-1.0, 1.82, 14.304], [-1.718, 3.822, 16.107], [-6.861, 3.512, 16.306], [-6.826, 0.602, 16.315], [-4.126, 2.058, 16.335], [-4.26, 4.895, 16.516], [-0.58, 2.128, 18.217], [-0.533, 5.0, 18.345], [-5.836, 2.09, 18.609], [-5.844, 4.903, 18.682], [-3.124, 3.511, 18.686], [-3.12, 0.678, 18.676], [-7.12, 3.488, 20.882], [-7.123, 0.668, 20.866], [-1.662, 4.917, 20.849], [-1.657, 2.086, 20.802], [-4.366, 4.925, 20.925], [-4.376, 2.087, 20.899], [-3.111, 3.49, 23.199], [-3.111, 0.674, 23.205], [-5.827, 4.923, 23.149], [-5.803, 2.087, 23.14], [-0.535, 4.917, 23.306], [-0.51, 2.08, 23.234]]}}, {"contact_face": "(0001)", "contact_strains_percent": [-0.5, -2.7], "area_angstrom2": 91.0, "formula": "Al28As52Au51Ga25Nb20", "electron_barrier_eV": 1.1, "hole_barrier_eV": 0.64, "interface_energy_J_per_m2": 1.09, "k_mesh": [4, 2, 1], "largest_force_eV_per_angstrom": 0.119, "relaxation_settled": true, "thickest_mixed_layer_angstrom": 0.4, "contact_atoms": 71, "contact_atoms_over_3.6_angstrom_from_the_semiconductors": 49, "structure_from_the_learned_potential": {"lattice_angstrom": [[-8.029, 0.0, 0.0], [-4.015, -11.333, 0.0], [-1.181, 2.243, 40.04]], "species": ["Au", "Au", "Au", "Au", "Au", "Au", "Au", "Au", "Au", "Au", "Nb", "Nb", "Nb", "Nb", "Nb", "Au", "Au", "Au", "Au", "Au", "Au", "Au", "Au", "Au", "Ga", "Au", "Au", "Al", "Al", "As", "Al", "Al", "As", "As", "As", "As", "As", "As", "As", "Ga", "Ga", "Ga", "Ga", "Al", "Al", "Al", "Al", "As", "As", "As", "As", "Ga", "As", "Ga", "As", "Ga", "As", "Ga", "As", "Al", "Al", "Al", "Al", "As", "As", "As", "As", "Ga", "As", "Ga", "As", "Ga", "As", "Ga", "As", "Al", "Al", "Al", "Al", "As", "As", "As", "As", "Ga", "As", "Ga", "As", "Ga", "As", "Ga", "As", "Al", "Al", "Al", "Al", "As", "As", "As", "As", "Ga", "As", "Ga", "As", "Ga", "As", "Ga", "As", "As", "As", "As", "As", "Al", "Al", "Al", "Al", "Ga", "Ga", "Ga", "Ga", "As", "As", "As", "As", "As", "Al", "As", "As", "As", "Al", "Al", "Al", "Au", "Au", "Au", "Au", "Au", "Au", "Au", "Au", "Au", "Au", "Nb", "Nb", "Nb", "Nb", "Nb", "Au", "Au", "Au", "Au", "Au", "Au", "Au", "Au", "Au", "Au", "Nb", "Nb", "Nb", "Nb", "Nb", "Au", "Au", "Au", "Au", "Au", "Au", "Au", "Au", "Au", "Au", "Nb", "Nb", "Nb", "Nb", "Nb"], "cartesian_positions_angstrom": [[-8.791, -2.933, -17.444], [-2.131, -0.651, -17.471], [-8.78, -7.467, -17.355], [-10.161, -9.743, -17.315], [-4.788, -9.729, -17.255], [-6.132, -2.946, -17.405], [-4.786, -0.673, -17.238], [-4.757, -5.18, -17.112], [-2.121, -5.189, -17.174], [-6.143, -7.457, -17.138], [-7.481, -0.72, -16.184], [-7.528, -9.743, -16.13], [-3.39, -7.492, -16.086], [-7.498, -5.171, -16.146], [-3.362, -2.816, -16.029], [-8.854, -3.017, -14.64], [-2.051, -0.539, -14.67], [-9.105, -7.034, -14.576], [-5.746, -3.477, -14.601], [-10.242, -9.588, -14.478], [-5.104, -9.215, -14.465], [-4.93, -0.816, -14.473], [-5.373, -6.381, -14.47], [-3.012, -4.797, -14.046], [-7.666, -0.154, -13.618], [-7.63, -9.817, -13.344], [-7.607, -5.047, -13.257], [-2.128, -3.014, -12.312], [-9.981, -8.468, -12.21], [-3.861, -6.868, -12.189], [-5.821, -8.413, -12.1], [-6.162, -2.999, -12.089], [-4.126, -1.541, -12.122], [-7.915, -7.102, -11.878], [-8.14, -1.551, -11.747], [-10.044, -9.892, -10.134], [-5.998, -9.902, -10.097], [-2.017, -4.222, -10.095], [-6.004, -4.284, -10.0], [-4.028, -0.006, -10.13], [-3.99, -5.674, -10.022], [-8.048, -5.623, -9.9], [-8.025, 0.026, -9.902], [-10.044, -8.532, -8.061], [-6.028, -8.516, -8.049], [-2.015, -2.835, -8.056], [-5.988, -2.823, -8.028], [-4.0, -1.391, -8.067], [-4.013, -7.116, -8.033], [-8.045, -7.124, -7.981], [-8.018, -1.446, -7.97], [-8.029, -5.667, -6.022], [-10.037, -9.911, -6.022], [-4.015, -5.667, -6.022], [-6.022, -9.911, -6.022], [-4.015, 0.0, -6.022], [-6.022, -4.245, -6.022], [0.0, 0.0, -6.022], [-2.007, -4.245, -6.022], [-10.037, -8.5, -4.015], [-6.022, -8.5, -4.015], [-6.022, -2.833, -4.015], [-2.007, -2.833, -4.015], [-8.029, -7.089, -4.015], [-4.015, -7.089, -4.015], [-4.015, -1.422, -4.015], [-8.029, -1.422, -4.015], [-8.029, -5.667, -2.007], [-10.037, -9.911, -2.007], [-4.015, -5.667, -2.007], [-6.022, -9.911, -2.007], [-4.015, 0.0, -2.007], [-6.022, -4.245, -2.007], [0.0, 0.0, -2.007], [-2.007, -4.245, -2.007], [-10.037, -8.5, 0.0], [-6.022, -8.5, 0.0], [-6.022, -2.833, 0.0], [-2.007, -2.833, 0.0], [-8.029, -7.089, 0.0], [-4.015, -7.089, 0.0], [-4.015, -1.422, 0.0], [-8.029, -1.422, 0.0], [-8.029, -5.667, 2.007], [-10.037, -9.911, 2.007], [-4.015, -5.667, 2.007], [-6.022, -9.911, 2.007], [-4.015, 0.0, 2.007], [-6.022, -4.245, 2.007], [0.0, 0.0, 2.007], [-2.007, -4.245, 2.007], [-10.037, -8.5, 4.015], [-6.022, -8.5, 4.015], [-6.022, -2.833, 4.015], [-2.007, -2.833, 4.015], [-8.029, -7.089, 4.015], [-4.015, -7.089, 4.015], [-4.015, -1.422, 4.015], [-8.029, -1.422, 4.015], [-8.029, -5.667, 6.022], [-10.037, -9.911, 6.022], [-4.015, -5.667, 6.022], [-6.022, -9.911, 6.022], [-4.015, 0.0, 6.022], [-6.022, -4.245, 6.022], [0.0, 0.0, 6.022], [-2.007, -4.245, 6.022], [-4.013, -7.135, 7.982], [-8.032, -7.106, 8.021], [-4.024, -1.413, 8.037], [-8.036, -1.404, 8.051], [-6.029, -2.811, 8.014], [-2.015, -2.818, 8.028], [-6.03, -8.517, 8.039], [-10.031, -8.528, 8.058], [-4.004, -5.673, 9.929], [-8.032, -5.656, 9.994], [-4.007, 0.026, 10.04], [-8.019, 0.011, 10.086], [-6.009, -4.258, 10.004], [-2.014, -4.267, 10.013], [-6.025, -9.924, 10.065], [-10.032, -9.889, 10.127], [-4.119, -7.231, 11.873], [-5.918, -2.817, 12.008], [-8.043, -1.537, 12.009], [-8.064, -6.945, 12.06], [-3.998, -1.303, 12.092], [-2.102, -2.92, 12.058], [-6.228, -8.598, 12.121], [-9.972, -8.481, 12.188], [-4.897, -5.073, 13.058], [-7.87, -5.35, 14.084], [-7.069, -9.93, 14.205], [-2.414, -4.214, 14.213], [-2.445, -1.323, 14.211], [-3.0, -7.087, 14.318], [-7.545, -0.662, 14.301], [-9.94, -9.689, 14.386], [-5.924, -7.457, 14.458], [-5.962, -3.059, 14.503], [-4.753, -0.649, 15.76], [-4.602, -9.696, 15.732], [-8.566, -2.943, 15.781], [-8.604, -7.564, 15.788], [-4.7, -5.24, 15.912], [-3.339, -2.945, 16.884], [-7.347, -5.234, 16.908], [-1.954, -0.688, 16.901], [-1.971, -5.214, 16.946], [-3.31, -7.492, 17.046], [-7.332, -0.677, 17.011], [-7.325, -9.766, 17.013], [-9.977, -9.753, 17.179], [-5.971, -7.484, 17.216], [-5.978, -2.964, 17.249], [-4.628, -0.697, 18.45], [-4.644, -9.759, 18.396], [-8.655, -7.473, 18.45], [-4.64, -5.214, 18.562], [-8.673, -2.966, 18.452], [-7.316, -9.752, 19.797], [-3.307, -7.502, 19.884], [-7.33, -5.214, 19.871], [-3.309, -2.958, 19.88], [-7.321, -0.699, 19.804], [-9.965, -9.768, 19.983], [-5.964, -7.474, 19.988], [-1.956, -5.225, 19.826], [-5.959, -2.96, 20.053], [-1.951, -0.698, 19.767], [-4.621, -0.708, 21.314], [-4.64, -9.767, 21.204], [-8.65, -7.457, 21.271], [-4.624, -5.209, 21.323], [-8.658, -2.967, 21.235]]}, "structure_relaxed_in_r2scan": {"lattice_angstrom": [[-8.029, 0.0, 0.0], [-4.015, -11.333, 0.0], [-1.271, 2.29, 40.065]], "species": ["Au", "Au", "Au", "Au", "Au", "Au", "Au", "Au", "Au", "Au", "Nb", "Nb", "Nb", "Nb", "Nb", "Au", "Au", "Au", "Au", "Au", "Au", "Au", "Au", "Au", "Ga", "Au", "Au", "Al", "Al", "As", "Al", "Al", "As", "As", "As", "As", "As", "As", "As", "Ga", "Ga", "Ga", "Ga", "Al", "Al", "Al", "Al", "As", "As", "As", "As", "Ga", "As", "Ga", "As", "Ga", "As", "Ga", "As", "Al", "Al", "Al", "Al", "As", "As", "As", "As", "Ga", "As", "Ga", "As", "Ga", "As", "Ga", "As", "Al", "Al", "Al", "Al", "As", "As", "As", "As", "Ga", "As", "Ga", "As", "Ga", "As", "Ga", "As", "Al", "Al", "Al", "Al", "As", "As", "As", "As", "Ga", "As", "Ga", "As", "Ga", "As", "Ga", "As", "As", "As", "As", "As", "Al", "Al", "Al", "Al", "Ga", "Ga", "Ga", "Ga", "As", "As", "As", "As", "As", "Al", "As", "As", "As", "Al", "Al", "Al", "Au", "Au", "Au", "Au", "Au", "Au", "Au", "Au", "Au", "Au", "Nb", "Nb", "Nb", "Nb", "Nb", "Au", "Au", "Au", "Au", "Au", "Au", "Au", "Au", "Au", "Au", "Nb", "Nb", "Nb", "Nb", "Nb", "Au", "Au", "Au", "Au", "Au", "Au", "Au", "Au", "Au", "Au", "Nb", "Nb", "Nb", "Nb", "Nb"], "cartesian_positions_angstrom": [[-8.743, -2.97, -17.444], [-2.084, -0.686, -17.444], [-8.736, -7.485, -17.32], [-10.105, -9.768, -17.295], [-4.732, -9.773, -17.264], [-6.082, -2.984, -17.377], [-4.746, -0.704, -17.262], [-4.71, -5.228, -17.185], [-2.077, -5.214, -17.143], [-6.093, -7.502, -17.194], [-7.447, -0.807, -16.203], [-7.461, -9.779, -16.203], [-3.372, -7.52, -16.137], [-7.417, -5.229, -16.158], [-3.357, -2.862, -16.049], [-8.928, -3.13, -14.633], [-2.054, -0.592, -14.635], [-9.142, -7.0, -14.552], [-5.732, -3.464, -14.589], [-10.249, -9.595, -14.462], [-5.089, -9.241, -14.479], [-4.921, -0.828, -14.458], [-5.344, -6.398, -14.495], [-3.083, -4.816, -13.924], [-7.681, -0.148, -13.604], [-7.627, -9.838, -13.392], [-7.519, -5.071, -13.239], [-2.155, -2.981, -12.293], [-10.05, -8.459, -12.231], [-3.926, -6.885, -12.128], [-5.864, -8.436, -12.121], [-6.18, -2.993, -12.078], [-4.151, -1.55, -12.077], [-7.972, -7.125, -11.886], [-8.149, -1.556, -11.733], [-10.052, -9.869, -10.142], [-6.012, -9.887, -10.094], [-2.034, -4.213, -10.09], [-6.036, -4.272, -9.983], [-4.04, 0.02, -10.136], [-4.02, -5.649, -10.004], [-8.073, -5.628, -9.916], [-8.032, 0.044, -9.903], [-10.052, -8.523, -8.06], [-6.033, -8.508, -8.046], [-2.026, -2.823, -8.053], [-5.999, -2.806, -8.02], [-4.011, -1.375, -8.068], [-4.022, -7.103, -8.027], [-8.053, -7.115, -7.985], [-8.03, -1.432, -7.969], [-8.029, -5.667, -6.022], [-10.037, -9.911, -6.022], [-4.015, -5.667, -6.022], [-6.022, -9.911, -6.022], [-4.015, 0.0, -6.022], [-6.022, -4.245, -6.022], [0.0, 0.0, -6.022], [-2.007, -4.245, -6.022], [-10.037, -8.5, -4.015], [-6.022, -8.5, -4.015], [-6.022, -2.833, -4.015], [-2.007, -2.833, -4.015], [-8.029, -7.089, -4.015], [-4.015, -7.089, -4.015], [-4.015, -1.422, -4.015], [-8.029, -1.422, -4.015], [-8.029, -5.667, -2.007], [-10.037, -9.911, -2.007], [-4.015, -5.667, -2.007], [-6.022, -9.911, -2.007], [-4.015, 0.0, -2.007], [-6.022, -4.245, -2.007], [0.0, 0.0, -2.007], [-2.007, -4.245, -2.007], [-10.037, -8.5, 0.0], [-6.022, -8.5, 0.0], [-6.022, -2.833, 0.0], [-2.007, -2.833, 0.0], [-8.029, -7.089, 0.0], [-4.015, -7.089, 0.0], [-4.015, -1.422, 0.0], [-8.029, -1.422, 0.0], [-8.029, -5.667, 2.007], [-10.037, -9.911, 2.007], [-4.015, -5.667, 2.007], [-6.022, -9.911, 2.007], [-4.015, 0.0, 2.007], [-6.022, -4.245, 2.007], [0.0, 0.0, 2.007], [-2.007, -4.245, 2.007], [-10.037, -8.5, 4.015], [-6.022, -8.5, 4.015], [-6.022, -2.833, 4.015], [-2.007, -2.833, 4.015], [-8.029, -7.089, 4.015], [-4.015, -7.089, 4.015], [-4.015, -1.422, 4.015], [-8.029, -1.422, 4.015], [-8.029, -5.667, 6.022], [-10.037, -9.911, 6.022], [-4.015, -5.667, 6.022], [-6.022, -9.911, 6.022], [-4.015, 0.0, 6.022], [-6.022, -4.245, 6.022], [0.0, 0.0, 6.022], [-2.007, -4.245, 6.022], [-3.99, -7.131, 7.98], [-8.012, -7.112, 8.014], [-4.01, -1.4, 8.037], [-8.025, -1.391, 8.055], [-6.021, -2.793, 7.994], [-2.002, -2.814, 8.033], [-6.005, -8.519, 8.043], [-10.014, -8.532, 8.06], [-3.988, -5.667, 9.923], [-8.01, -5.651, 9.972], [-3.97, 0.019, 10.052], [-7.982, 0.005, 10.1], [-5.989, -4.262, 9.941], [-1.989, -4.27, 10.009], [-5.992, -9.929, 10.066], [-10.0, -9.894, 10.128], [-4.103, -7.235, 11.842], [-5.826, -2.892, 11.97], [-7.947, -1.59, 12.011], [-8.034, -6.955, 12.024], [-3.898, -1.397, 12.034], [-1.985, -2.967, 12.085], [-6.193, -8.606, 12.124], [-9.956, -8.464, 12.169], [-4.899, -5.124, 13.065], [-7.881, -5.392, 14.052], [-7.027, -9.985, 14.171], [-2.41, -4.249, 14.225], [-2.556, -1.371, 14.267], [-2.978, -7.059, 14.325], [-7.595, -0.63, 14.288], [-9.931, -9.674, 14.357], [-5.924, -7.494, 14.466], [-6.047, -3.094, 14.471], [-4.792, -0.638, 15.883], [-4.617, -9.705, 15.865], [-8.617, -2.909, 15.842], [-8.645, -7.531, 15.834], [-4.726, -5.235, 15.94], [-3.371, -2.928, 16.918], [-7.391, -5.214, 16.911], [-2.003, -0.663, 16.94], [-2.012, -5.193, 16.984], [-3.344, -7.469, 17.065], [-7.38, -0.657, 17.06], [-7.356, -9.732, 17.004], [-10.014, -9.73, 17.176], [-6.003, -7.456, 17.216], [-6.016, -2.945, 17.2], [-4.673, -0.681, 18.506], [-4.679, -9.735, 18.484], [-8.693, -7.438, 18.469], [-4.667, -5.186, 18.571], [-8.703, -2.949, 18.485], [-7.352, -9.732, 19.826], [-3.333, -7.469, 19.913], [-7.358, -5.197, 19.874], [-3.341, -2.934, 19.929], [-7.355, -0.68, 19.865], [-10.005, -9.745, 19.977], [-5.995, -7.458, 19.987], [-1.985, -5.194, 19.874], [-5.993, -2.941, 20.0], [-1.988, -0.678, 19.798], [-4.659, -0.694, 21.356], [-4.669, -9.738, 21.233], [-8.681, -7.446, 21.261], [-4.66, -5.195, 21.323], [-8.676, -2.952, 21.282]]}}, {"contact_face": "(10-10)", "contact_strains_percent": [6.1, -4.2], "area_angstrom2": 91.0, "formula": "Al28As53Au50Ga25Nb21", "electron_barrier_eV": 1.18, "hole_barrier_eV": 0.56, "interface_energy_J_per_m2": 1.21, "k_mesh": [6, 2, 1], "largest_force_eV_per_angstrom": 0.106, "relaxation_settled": true, "thickest_mixed_layer_angstrom": 0.4, "contact_atoms": 71, "contact_atoms_over_3.6_angstrom_from_the_semiconductors": 45, "structure_from_the_learned_potential": {"lattice_angstrom": [[0.0, 5.667, 0.0], [-16.059, 0.0, 0.0], [1.405, 1.747, 40.5]], "species": ["Nb", "Nb", "Nb", "Nb", "Nb", "Nb", "Nb", "Au", "Au", "Au", "Au", "Au", "Au", "Au", "Au", "Au", "Ga", "Au", "Au", "Al", "Al", "Al", "Al", "As", "As", "As", "As", "As", "As", "As", "As", "Ga", "Ga", "Ga", "Ga", "Al", "Al", "Al", "Al", "As", "As", "As", "As", "Ga", "As", "Ga", "As", "Ga", "As", "Ga", "As", "Al", "Al", "Al", "Al", "As", "As", "As", "As", "Ga", "As", "Ga", "As", "Ga", "As", "Ga", "As", "Al", "Al", "Al", "Al", "As", "As", "As", "As", "Ga", "As", "Ga", "As", "Ga", "As", "Ga", "As", "Al", "Al", "Al", "Al", "As", "As", "As", "As", "Ga", "As", "Ga", "As", "Ga", "As", "Ga", "As", "As", "As", "As", "As", "Al", "Al", "Al", "Al", "Ga", "Ga", "Ga", "Ga", "As", "As", "As", "As", "As", "As", "As", "As", "Al", "Al", "Al", "Al", "Au", "Au", "Au", "As", "Au", "Au", "Au", "Au", "Au", "Au", "Au", "Au", "Nb", "Nb", "Nb", "Nb", "Nb", "Nb", "Nb", "Au", "Au", "Au", "Au", "Au", "Au", "Au", "Au", "Au", "Au", "Au", "Au", "Au", "Au", "Nb", "Nb", "Nb", "Nb", "Nb", "Nb", "Nb", "Au", "Au", "Au", "Au", "Au", "Au", "Au", "Au", "Au", "Au", "Au", "Au", "Au", "Au"], "cartesian_positions_angstrom": [[-1.588, 4.072, -16.422], [-10.838, 3.243, -16.404], [-4.003, 2.482, -16.355], [-8.489, 4.868, -16.341], [-13.166, 1.706, -16.357], [-15.376, 5.683, -16.342], [-6.31, 0.901, -16.274], [-15.477, 2.992, -14.884], [-6.184, 3.433, -14.793], [-12.964, 4.226, -14.785], [-8.82, 2.298, -14.676], [-1.963, 1.805, -14.448], [-3.353, 4.529, -14.417], [-10.194, 4.843, -14.158], [-11.47, 1.604, -14.103], [-4.759, 1.155, -13.867], [-0.669, 5.315, -13.979], [-7.453, 5.722, -13.845], [-14.182, 0.827, -13.793], [-14.035, 2.877, -12.245], [-10.005, 2.785, -12.195], [-2.089, 2.776, -12.098], [-5.968, 2.752, -12.103], [-12.013, 4.334, -12.103], [-7.973, 4.168, -11.909], [-4.053, 4.276, -11.95], [-0.057, 4.212, -11.899], [-14.051, 1.464, -10.139], [-10.016, 1.414, -10.108], [-2.016, 1.414, -10.044], [-6.02, 1.39, -10.038], [-12.044, 5.713, -10.054], [0.001, 5.711, -9.966], [-8.02, 5.648, -9.961], [-4.014, 5.675, -9.947], [-14.039, 2.829, -8.06], [-10.048, 2.814, -8.065], [-6.029, 2.822, -8.038], [-1.998, 2.831, -8.036], [-12.045, 4.254, -8.054], [-16.046, 4.241, -8.01], [-8.04, 4.218, -7.985], [-4.015, 4.217, -7.991], [-12.044, 0.0, -6.022], [-14.051, 1.422, -6.022], [-8.029, 0.0, -6.022], [-10.037, 1.422, -6.022], [-4.015, 0.0, -6.022], [-6.022, 1.422, -6.022], [0.0, 0.0, -6.022], [-2.007, 1.422, -6.022], [-14.051, 2.833, -4.015], [-10.037, 2.833, -4.015], [-6.022, 2.833, -4.015], [-2.007, 2.833, -4.015], [-12.044, 4.245, -4.015], [-8.029, 4.245, -4.015], [-4.015, 4.245, -4.015], [0.0, 4.245, -4.015], [-12.044, 0.0, -2.007], [-14.051, 1.422, -2.007], [-8.029, 0.0, -2.007], [-10.037, 1.422, -2.007], [-4.015, 0.0, -2.007], [-6.022, 1.422, -2.007], [0.0, 0.0, -2.007], [-2.007, 1.422, -2.007], [-14.051, 2.833, 0.0], [-10.037, 2.833, 0.0], [-6.022, 2.833, 0.0], [-2.007, 2.833, 0.0], [-12.044, 4.245, 0.0], [-8.029, 4.245, 0.0], [-4.015, 4.245, 0.0], [0.0, 4.245, 0.0], [-12.044, 0.0, 2.007], [-14.051, 1.422, 2.007], [-8.029, 0.0, 2.007], [-10.037, 1.422, 2.007], [-4.015, 0.0, 2.007], [-6.022, 1.422, 2.007], [0.0, 0.0, 2.007], [-2.007, 1.422, 2.007], [-14.051, 2.833, 4.015], [-10.037, 2.833, 4.015], [-6.022, 2.833, 4.015], [-2.007, 2.833, 4.015], [-12.044, 4.245, 4.015], [-8.029, 4.245, 4.015], [-4.015, 4.245, 4.015], [0.0, 4.245, 4.015], [-12.044, 0.0, 6.022], [-14.051, 1.422, 6.022], [-8.029, 0.0, 6.022], [-10.037, 1.422, 6.022], [-4.015, 0.0, 6.022], [-6.022, 1.422, 6.022], [0.0, 0.0, 6.022], [-2.007, 1.422, 6.022], [-12.047, 4.226, 7.997], [-8.031, 4.22, 7.997], [-0.018, 4.234, 8.005], [-4.004, 4.262, 8.062], [-6.007, 2.838, 8.028], [-10.041, 2.81, 8.058], [-14.061, 2.838, 8.029], [-2.021, 2.82, 8.069], [-12.056, 5.668, 9.97], [-8.048, 5.656, 9.98], [-0.011, 5.691, 9.971], [-3.99, 5.69, 10.091], [-10.045, 1.394, 10.079], [-14.061, 1.422, 10.042], [-6.022, 1.399, 10.016], [-1.994, 1.461, 10.146], [-12.061, 4.247, 11.953], [-8.068, 4.186, 11.942], [-4.004, 4.302, 12.135], [-16.007, 4.292, 11.99], [-6.005, 2.884, 11.954], [-14.031, 2.773, 12.136], [-10.072, 2.754, 12.156], [-2.017, 2.793, 12.282], [-8.417, 0.278, 13.706], [-15.072, 0.828, 13.638], [-1.569, 5.181, 13.884], [-5.844, 1.637, 14.085], [-12.42, 1.781, 14.055], [-11.082, 5.004, 14.208], [-2.683, 1.873, 14.642], [-4.491, 5.078, 14.579], [-13.816, 4.34, 14.805], [-9.696, 2.414, 14.709], [-0.192, 2.981, 14.929], [-7.118, 3.853, 14.935], [-7.18, 0.975, 16.235], [-0.247, 5.841, 16.277], [-14.068, 1.756, 16.285], [-9.402, 4.981, 16.373], [-4.842, 2.67, 16.323], [-11.727, 3.384, 16.413], [-2.491, 4.2, 16.375], [-2.548, 1.42, 17.462], [-0.237, 3.028, 17.651], [-4.828, 5.446, 17.341], [-9.42, 2.185, 17.494], [-7.116, 3.812, 17.653], [-11.712, 0.57, 17.35], [-13.998, 4.637, 17.548], [-3.709, 3.458, 18.914], [-1.424, 5.091, 18.929], [-5.935, 1.718, 18.879], [-10.596, 4.232, 18.904], [-8.292, 5.866, 18.933], [-12.868, 2.546, 18.887], [-15.16, 0.958, 18.919], [-5.989, 4.635, 20.257], [-3.696, 0.587, 20.258], [-8.271, 2.993, 20.23], [-12.868, 5.44, 20.245], [-10.571, 1.384, 20.235], [-15.171, 3.825, 20.252], [-1.413, 2.206, 20.259], [-3.667, 3.364, 21.61], [-1.413, 5.05, 21.628], [-5.998, 1.815, 21.573], [-10.542, 4.165, 21.584], [-8.299, 5.873, 21.614], [-12.845, 2.574, 21.562], [-15.197, 1.062, 21.589], [-4.823, 5.457, 22.925], [-2.556, 1.404, 23.197], [-7.127, 3.82, 23.0], [-11.684, 0.575, 22.953], [-9.414, 2.196, 23.17], [-14.005, 4.629, 22.848], [-0.262, 3.018, 23.147]]}, "structure_relaxed_in_r2scan": {"lattice_angstrom": [[0.0, 5.667, 0.0], [-16.059, 0.0, 0.0], [1.444, 1.652, 40.453]], "species": ["Nb", "Nb", "Nb", "Nb", "Nb", "Nb", "Nb", "Au", "Au", "Au", "Au", "Au", "Au", "Au", "Au", "Au", "Ga", "Au", "Au", "Al", "Al", "Al", "Al", "As", "As", "As", "As", "As", "As", "As", "As", "Ga", "Ga", "Ga", "Ga", "Al", "Al", "Al", "Al", "As", "As", "As", "As", "Ga", "As", "Ga", "As", "Ga", "As", "Ga", "As", "Al", "Al", "Al", "Al", "As", "As", "As", "As", "Ga", "As", "Ga", "As", "Ga", "As", "Ga", "As", "Al", "Al", "Al", "Al", "As", "As", "As", "As", "Ga", "As", "Ga", "As", "Ga", "As", "Ga", "As", "Al", "Al", "Al", "Al", "As", "As", "As", "As", "Ga", "As", "Ga", "As", "Ga", "As", "Ga", "As", "As", "As", "As", "As", "Al", "Al", "Al", "Al", "Ga", "Ga", "Ga", "Ga", "As", "As", "As", "As", "As", "As", "As", "As", "Al", "Al", "Al", "Al", "Au", "Au", "Au", "As", "Au", "Au", "Au", "Au", "Au", "Au", "Au", "Au", "Nb", "Nb", "Nb", "Nb", "Nb", "Nb", "Nb", "Au", "Au", "Au", "Au", "Au", "Au", "Au", "Au", "Au", "Au", "Au", "Au", "Au", "Au", "Nb", "Nb", "Nb", "Nb", "Nb", "Nb", "Nb", "Au", "Au", "Au", "Au", "Au", "Au", "Au", "Au", "Au", "Au", "Au", "Au", "Au", "Au"], "cartesian_positions_angstrom": [[-1.63, 4.144, -16.286], [-10.91, 3.234, -16.363], [-3.973, 2.616, -16.258], [-8.551, 5.019, -16.302], [-13.145, 1.786, -16.34], [-15.421, 5.729, -16.283], [-6.376, 0.877, -16.211], [-15.504, 3.067, -14.833], [-6.254, 3.598, -14.824], [-12.995, 4.434, -14.822], [-8.777, 2.267, -14.706], [-1.925, 1.664, -14.516], [-3.633, 4.858, -14.53], [-10.173, 4.641, -14.047], [-11.347, 1.42, -14.203], [-4.958, 1.387, -13.816], [-0.464, 5.365, -13.834], [-7.534, 5.727, -13.723], [-14.14, 0.965, -13.776], [-14.071, 2.903, -12.183], [-9.99, 2.672, -12.224], [-2.012, 2.652, -12.192], [-6.039, 2.878, -12.039], [-12.003, 4.233, -12.06], [-8.045, 4.195, -11.79], [-3.952, 4.176, -12.061], [-0.082, 4.163, -11.794], [-14.043, 1.432, -10.117], [-10.03, 1.419, -10.085], [-2.017, 1.397, -10.063], [-6.0, 1.381, -10.062], [-12.032, 5.678, -10.063], [-0.001, 5.704, -9.916], [-8.032, 5.683, -9.896], [-3.993, 5.629, -10.048], [-14.033, 2.82, -8.057], [-10.049, 2.83, -8.055], [-6.005, 2.812, -8.047], [-2.01, 2.826, -8.049], [-12.044, 4.257, -8.048], [-16.047, 4.222, -7.987], [-8.023, 4.211, -7.966], [-4.012, 4.232, -8.032], [-12.044, 0.0, -6.022], [-14.051, 1.422, -6.022], [-8.029, 0.0, -6.022], [-10.037, 1.422, -6.022], [-4.015, 0.0, -6.022], [-6.022, 1.422, -6.022], [0.0, 0.0, -6.022], [-2.007, 1.422, -6.022], [-14.051, 2.833, -4.015], [-10.037, 2.833, -4.015], [-6.022, 2.833, -4.015], [-2.007, 2.833, -4.015], [-12.044, 4.245, -4.015], [-8.029, 4.245, -4.015], [-4.015, 4.245, -4.015], [0.0, 4.245, -4.015], [-12.044, 0.0, -2.007], [-14.051, 1.422, -2.007], [-8.029, 0.0, -2.007], [-10.037, 1.422, -2.007], [-4.015, 0.0, -2.007], [-6.022, 1.422, -2.007], [0.0, 0.0, -2.007], [-2.007, 1.422, -2.007], [-14.051, 2.833, 0.0], [-10.037, 2.833, 0.0], [-6.022, 2.833, 0.0], [-2.007, 2.833, 0.0], [-12.044, 4.245, 0.0], [-8.029, 4.245, 0.0], [-4.015, 4.245, 0.0], [0.0, 4.245, 0.0], [-12.044, 0.0, 2.007], [-14.051, 1.422, 2.007], [-8.029, 0.0, 2.007], [-10.037, 1.422, 2.007], [-4.015, 0.0, 2.007], [-6.022, 1.422, 2.007], [0.0, 0.0, 2.007], [-2.007, 1.422, 2.007], [-14.051, 2.833, 4.015], [-10.037, 2.833, 4.015], [-6.022, 2.833, 4.015], [-2.007, 2.833, 4.015], [-12.044, 4.245, 4.015], [-8.029, 4.245, 4.015], [-4.015, 4.245, 4.015], [0.0, 4.245, 4.015], [-12.044, 0.0, 6.022], [-14.051, 1.422, 6.022], [-8.029, 0.0, 6.022], [-10.037, 1.422, 6.022], [-4.015, 0.0, 6.022], [-6.022, 1.422, 6.022], [0.0, 0.0, 6.022], [-2.007, 1.422, 6.022], [-12.049, 4.243, 7.999], [-8.023, 4.218, 7.979], [-0.017, 4.249, 8.003], [-3.998, 4.287, 8.079], [-5.989, 2.848, 8.021], [-10.046, 2.824, 8.047], [-14.056, 2.848, 8.04], [-2.023, 2.836, 8.075], [-12.074, 5.676, 9.977], [-8.038, 5.68, 9.926], [-0.01, 5.75, 9.929], [-3.979, 5.705, 10.13], [-10.05, 1.389, 10.05], [-14.055, 1.46, 10.08], [-6.012, 1.417, 10.007], [-2.0, 1.511, 10.184], [-12.064, 4.149, 11.881], [-8.075, 4.244, 11.881], [-4.026, 4.306, 12.181], [-15.976, 4.363, 11.914], [-6.038, 2.913, 11.936], [-14.107, 2.769, 12.236], [-10.022, 2.756, 12.101], [-1.995, 2.82, 12.357], [-8.373, 0.221, 13.754], [-15.084, 0.675, 13.608], [-1.567, 5.054, 13.879], [-6.013, 1.599, 14.033], [-12.4, 1.66, 14.096], [-11.03, 4.938, 14.097], [-2.691, 1.752, 14.631], [-4.531, 5.156, 14.615], [-13.806, 4.175, 14.752], [-9.729, 2.392, 14.646], [-0.207, 2.83, 14.884], [-7.116, 3.787, 14.971], [-7.194, 0.908, 16.267], [-0.258, 5.745, 16.272], [-14.105, 1.547, 16.268], [-9.449, 4.965, 16.374], [-4.826, 2.57, 16.295], [-11.67, 3.436, 16.407], [-2.514, 4.077, 16.348], [-2.55, 1.323, 17.464], [-0.221, 2.955, 17.618], [-4.824, 5.362, 17.372], [-9.409, 2.16, 17.455], [-7.115, 3.783, 17.666], [-11.709, 0.548, 17.402], [-14.001, 4.595, 17.523], [-3.708, 3.365, 18.912], [-1.428, 4.993, 18.923], [-5.939, 1.678, 18.863], [-10.584, 4.178, 18.896], [-8.294, 5.846, 18.936], [-12.906, 2.508, 18.863], [-15.191, 0.895, 18.941], [-5.97, 4.597, 20.264], [-3.682, 0.551, 20.254], [-8.282, 2.959, 20.24], [-12.875, 5.393, 20.235], [-10.584, 1.354, 20.237], [-15.172, 3.783, 20.26], [-1.419, 2.159, 20.276], [-3.668, 3.34, 21.623], [-1.41, 5.019, 21.632], [-5.993, 1.786, 21.544], [-10.559, 4.146, 21.553], [-8.285, 5.83, 21.607], [-12.866, 2.55, 21.542], [-15.192, 1.005, 21.607], [-4.804, 5.448, 22.897], [-2.528, 1.398, 23.162], [-7.094, 3.805, 22.972], [-11.708, 0.532, 22.911], [-9.424, 2.153, 23.081], [-14.025, 4.579, 22.871], [-0.255, 2.985, 23.105]]}}, {"contact_face": "(10-11)", "contact_strains_percent": [5.5, -5.2], "area_angstrom2": 68.3, "formula": "Al22As45Au36Ga23Nb18", "electron_barrier_eV": 0.87, "hole_barrier_eV": 0.87, "interface_energy_J_per_m2": 1.1, "k_mesh": [6, 2, 1], "largest_force_eV_per_angstrom": 0.07, "relaxation_settled": true, "thickest_mixed_layer_angstrom": 2.0, "contact_atoms": 54, "contact_atoms_over_3.6_angstrom_from_the_semiconductors": 32, "structure_from_the_learned_potential": {"lattice_angstrom": [[0.0, 5.667, 0.0], [-12.044, 0.0, 0.0], [3.71, 2.099, 43.904]], "species": ["Au", "Au", "Au", "Nb", "Nb", "Nb", "Au", "Au", "Au", "Au", "Au", "Au", "Nb", "Nb", "Nb", "Au", "Au", "Au", "Ga", "As", "As", "Ga", "As", "Ga", "Al", "As", "Al", "As", "As", "Al", "As", "As", "As", "Ga", "Ga", "Ga", "Al", "Al", "Al", "As", "As", "As", "Ga", "As", "Ga", "As", "Ga", "As", "Al", "Al", "Al", "As", "As", "As", "Ga", "As", "Ga", "As", "Ga", "As", "Al", "Al", "Al", "As", "As", "As", "Ga", "As", "Ga", "As", "Ga", "As", "Al", "Al", "Al", "As", "As", "As", "Ga", "As", "Ga", "As", "Ga", "As", "As", "As", "As", "Al", "Al", "Al", "Ga", "Ga", "Ga", "As", "As", "As", "As", "Al", "As", "As", "Al", "Al", "Ga", "Au", "As", "Ga", "As", "As", "Au", "Au", "Al", "Nb", "Nb", "Nb", "Au", "Au", "Au", "Au", "Au", "Au", "Nb", "Nb", "Nb", "Au", "Au", "Au", "Au", "Au", "Au", "Nb", "Nb", "Nb", "Au", "Au", "Au", "Au", "Au", "Au", "Nb", "Nb", "Nb", "Au", "Au", "Au"], "cartesian_positions_angstrom": [[-11.798, 5.336, -18.931], [-3.768, 3.505, -18.907], [-7.789, 1.508, -18.932], [-10.532, 2.334, -18.627], [-2.507, 0.585, -18.556], [-6.509, 4.27, -18.534], [-5.245, 1.388, -18.177], [-1.216, 3.198, -18.234], [-9.269, 5.101, -18.076], [-0.346, 1.171, -16.662], [-4.263, 5.059, -16.598], [-8.422, 2.923, -16.625], [-7.078, 5.871, -16.368], [-11.157, 3.875, -16.371], [-3.162, 2.109, -16.345], [-5.848, 3.07, -15.835], [-1.76, 4.491, -15.815], [-9.877, 0.64, -15.622], [-8.342, 4.618, -14.415], [-10.281, 2.711, -14.308], [-5.939, 1.207, -14.162], [-12.016, 5.394, -14.185], [-1.877, 1.501, -14.099], [-3.824, 5.588, -14.096], [-6.031, 2.715, -12.169], [-4.015, 4.164, -12.11], [-1.961, 2.853, -12.043], [-7.991, 4.191, -12.012], [-0.012, 4.352, -11.933], [-10.064, 2.962, -11.866], [-5.983, 1.426, -10.076], [-2.038, 1.438, -10.037], [-10.037, 1.378, -10.028], [-4.016, 5.623, -10.088], [-7.977, 5.688, -10.037], [-0.045, 5.714, -9.938], [-6.011, 2.824, -8.039], [-10.023, 2.831, -8.029], [-2.03, 2.833, -8.018], [-8.018, 4.24, -8.043], [-4.02, 4.249, -8.041], [-0.003, 4.222, -8.006], [-8.029, 0.0, -6.022], [-10.037, 1.422, -6.022], [-4.015, 0.0, -6.022], [-6.022, 1.422, -6.022], [0.0, 0.0, -6.022], [-2.007, 1.422, -6.022], [-10.037, 2.833, -4.015], [-6.022, 2.833, -4.015], [-2.007, 2.833, -4.015], [-8.029, 4.245, -4.015], [-4.015, 4.245, -4.015], [0.0, 4.245, -4.015], [-8.029, 0.0, -2.007], [-10.037, 1.422, -2.007], [-4.015, 0.0, -2.007], [-6.022, 1.422, -2.007], [0.0, 0.0, -2.007], [-2.007, 1.422, -2.007], [-10.037, 2.833, 0.0], [-6.022, 2.833, 0.0], [-2.007, 2.833, 0.0], [-8.029, 4.245, 0.0], [-4.015, 4.245, 0.0], [0.0, 4.245, 0.0], [-8.029, 0.0, 2.007], [-10.037, 1.422, 2.007], [-4.015, 0.0, 2.007], [-6.022, 1.422, 2.007], [0.0, 0.0, 2.007], [-2.007, 1.422, 2.007], [-10.037, 2.833, 4.015], [-6.022, 2.833, 4.015], [-2.007, 2.833, 4.015], [-8.029, 4.245, 4.015], [-4.015, 4.245, 4.015], [0.0, 4.245, 4.015], [-8.029, 0.0, 6.022], [-10.037, 1.422, 6.022], [-4.015, 0.0, 6.022], [-6.022, 1.422, 6.022], [0.0, 0.0, 6.022], [-2.007, 1.422, 6.022], [-12.042, 4.223, 7.997], [-8.013, 4.236, 8.021], [-4.042, 4.24, 8.033], [-2.029, 2.844, 8.014], [-10.022, 2.835, 8.033], [-6.024, 2.795, 8.077], [-12.032, 5.705, 9.937], [-8.03, 5.659, 10.011], [-4.046, 5.657, 10.042], [-2.029, 1.379, 9.984], [-10.018, 1.416, 10.055], [-6.036, 1.444, 10.172], [-12.013, 4.095, 11.804], [-2.015, 2.767, 11.971], [-8.08, 4.332, 12.046], [-3.96, 4.264, 12.056], [-9.979, 2.779, 12.098], [-6.052, 3.0, 12.153], [-0.155, 4.997, 13.965], [-8.221, 5.83, 14.029], [-1.872, 1.422, 14.058], [-3.576, 5.29, 14.295], [-10.25, 1.791, 14.481], [-6.34, 2.855, 14.664], [-1.778, 3.613, 15.534], [-5.502, 0.857, 15.892], [-9.737, 5.156, 15.99], [-0.291, 0.542, 16.175], [-8.31, 2.045, 16.285], [-4.512, 3.88, 16.383], [-11.22, 3.234, 16.493], [-7.357, 4.709, 16.568], [-2.987, 1.359, 16.71], [-10.301, 1.064, 18.082], [-2.203, 4.788, 18.023], [-6.28, 2.772, 18.235], [-4.992, 5.508, 18.532], [-0.957, 1.927, 18.598], [-9.008, 3.638, 18.615], [-7.773, 0.652, 18.861], [-11.724, 4.584, 18.878], [-3.717, 2.745, 18.962], [-10.891, 2.529, 20.466], [-6.875, 4.373, 20.498], [-2.847, 0.605, 20.369], [-1.58, 3.388, 20.808], [-9.627, 5.232, 20.826], [-5.592, 1.388, 20.775], [-0.32, 0.402, 21.146], [-8.333, 2.217, 21.12], [-4.326, 4.211, 21.222], [-11.507, 4.067, 22.742], [-7.474, 0.246, 22.742], [-3.463, 2.113, 22.677], [-2.2, 4.896, 23.111], [-10.225, 1.098, 23.08], [-6.198, 2.932, 23.065], [-0.927, 1.935, 23.419], [-8.945, 3.767, 23.37], [-4.938, 5.707, 23.496]]}, "structure_relaxed_in_r2scan": {"lattice_angstrom": [[0.0, 5.667, 0.0], [-12.044, 0.0, 0.0], [3.745, 1.944, 43.867]], "species": ["Au", "Au", "Au", "Nb", "Nb", "Nb", "Au", "Au", "Au", "Au", "Au", "Au", "Nb", "Nb", "Nb", "Au", "Au", "Au", "Ga", "As", "As", "Ga", "As", "Ga", "Al", "As", "Al", "As", "As", "Al", "As", "As", "As", "Ga", "Ga", "Ga", "Al", "Al", "Al", "As", "As", "As", "Ga", "As", "Ga", "As", "Ga", "As", "Al", "Al", "Al", "As", "As", "As", "Ga", "As", "Ga", "As", "Ga", "As", "Al", "Al", "Al", "As", "As", "As", "Ga", "As", "Ga", "As", "Ga", "As", "Al", "Al", "Al", "As", "As", "As", "Ga", "As", "Ga", "As", "Ga", "As", "As", "As", "As", "Al", "Al", "Al", "Ga", "Ga", "Ga", "As", "As", "As", "As", "Al", "As", "As", "Al", "Al", "Ga", "Au", "As", "Ga", "As", "As", "Au", "Au", "Al", "Nb", "Nb", "Nb", "Au", "Au", "Au", "Au", "Au", "Au", "Nb", "Nb", "Nb", "Au", "Au", "Au", "Au", "Au", "Au", "Nb", "Nb", "Nb", "Au", "Au", "Au", "Au", "Au", "Au", "Nb", "Nb", "Nb", "Au", "Au", "Au"], "cartesian_positions_angstrom": [[-11.886, 5.412, -18.894], [-3.814, 3.544, -18.938], [-7.86, 1.566, -18.914], [-10.581, 2.362, -18.594], [-2.56, 0.676, -18.484], [-6.542, 4.293, -18.514], [-5.32, 1.468, -18.139], [-1.286, 3.252, -18.192], [-9.339, 5.131, -18.079], [-0.383, 1.195, -16.595], [-4.35, 5.081, -16.639], [-8.502, 2.951, -16.598], [-7.124, 5.857, -16.372], [-11.242, 3.864, -16.384], [-3.212, 2.11, -16.303], [-5.924, 3.102, -15.791], [-1.872, 4.508, -15.77], [-9.887, 0.577, -15.586], [-8.288, 4.591, -14.37], [-10.191, 2.714, -14.351], [-5.901, 1.201, -14.139], [-12.044, 5.305, -14.19], [-1.844, 1.491, -14.116], [-3.8, 5.55, -14.111], [-5.982, 2.701, -12.157], [-3.98, 4.159, -12.096], [-1.922, 2.847, -12.044], [-7.937, 4.184, -11.975], [0.037, 4.325, -11.927], [-10.004, 2.935, -11.897], [-5.957, 1.421, -10.056], [-2.015, 1.421, -10.042], [-10.013, 1.372, -10.031], [-3.996, 5.615, -10.088], [-7.949, 5.689, -10.028], [-0.017, 5.703, -9.941], [-5.994, 2.829, -8.038], [-10.01, 2.831, -8.038], [-2.014, 2.83, -8.029], [-8.004, 4.245, -8.036], [-4.002, 4.253, -8.036], [0.009, 4.224, -8.002], [-8.029, 0.0, -6.022], [-10.037, 1.422, -6.022], [-4.015, 0.0, -6.022], [-6.022, 1.422, -6.022], [0.0, 0.0, -6.022], [-2.007, 1.422, -6.022], [-10.037, 2.833, -4.015], [-6.022, 2.833, -4.015], [-2.007, 2.833, -4.015], [-8.029, 4.245, -4.015], [-4.015, 4.245, -4.015], [0.0, 4.245, -4.015], [-8.029, 0.0, -2.007], [-10.037, 1.422, -2.007], [-4.015, 0.0, -2.007], [-6.022, 1.422, -2.007], [0.0, 0.0, -2.007], [-2.007, 1.422, -2.007], [-10.037, 2.833, 0.0], [-6.022, 2.833, 0.0], [-2.007, 2.833, 0.0], [-8.029, 4.245, 0.0], [-4.015, 4.245, 0.0], [0.0, 4.245, 0.0], [-8.029, 0.0, 2.007], [-10.037, 1.422, 2.007], [-4.015, 0.0, 2.007], [-6.022, 1.422, 2.007], [0.0, 0.0, 2.007], [-2.007, 1.422, 2.007], [-10.037, 2.833, 4.015], [-6.022, 2.833, 4.015], [-2.007, 2.833, 4.015], [-8.029, 4.245, 4.015], [-4.015, 4.245, 4.015], [0.0, 4.245, 4.015], [-8.029, 0.0, 6.022], [-10.037, 1.422, 6.022], [-4.015, 0.0, 6.022], [-6.022, 1.422, 6.022], [0.0, 0.0, 6.022], [-2.007, 1.422, 6.022], [-12.039, 4.242, 8.008], [-8.007, 4.248, 8.018], [-4.033, 4.25, 8.031], [-2.018, 2.849, 8.021], [-10.022, 2.85, 8.032], [-6.018, 2.805, 8.08], [-12.022, 5.715, 9.961], [-8.026, 5.682, 10.0], [-4.031, 5.672, 10.035], [-2.017, 1.393, 9.995], [-10.012, 1.432, 10.046], [-6.023, 1.46, 10.177], [-12.005, 4.126, 11.836], [-1.996, 2.787, 11.989], [-8.097, 4.335, 12.011], [-3.942, 4.275, 12.032], [-9.989, 2.768, 12.108], [-6.05, 3.038, 12.158], [-0.101, 4.91, 14.058], [-8.174, 5.771, 14.028], [-1.852, 1.449, 14.062], [-3.543, 5.33, 14.269], [-10.232, 1.763, 14.464], [-6.348, 2.983, 14.663], [-1.814, 3.603, 15.551], [-5.542, 0.887, 15.76], [-9.72, 5.23, 16.013], [-0.31, 0.626, 16.148], [-8.316, 2.095, 16.253], [-4.506, 3.95, 16.359], [-11.186, 3.288, 16.43], [-7.338, 4.762, 16.622], [-3.059, 1.317, 16.688], [-10.319, 1.065, 18.055], [-2.192, 4.78, 18.024], [-6.264, 2.756, 18.198], [-5.009, 5.522, 18.494], [-0.987, 1.96, 18.543], [-9.008, 3.626, 18.563], [-7.781, 0.668, 18.875], [-11.709, 4.553, 18.866], [-3.719, 2.743, 18.954], [-10.899, 2.486, 20.412], [-6.901, 4.35, 20.459], [-2.859, 0.577, 20.33], [-1.611, 3.382, 20.828], [-9.652, 5.262, 20.862], [-5.61, 1.414, 20.816], [-0.341, 0.376, 21.143], [-8.351, 2.2, 21.129], [-4.357, 4.18, 21.205], [-11.503, 3.984, 22.678], [-7.487, 0.197, 22.73], [-3.469, 2.06, 22.651], [-2.195, 4.772, 23.026], [-10.236, 1.009, 23.03], [-6.202, 2.836, 23.046], [-0.942, 1.886, 23.446], [-8.959, 3.717, 23.378], [-4.944, 5.634, 23.482]]}}], "notes_on_the_results": {"notes": ["in 1 of its 4 cells the two crystals have mixed, so the interface isn't abrupt: the barrier there is that of the mixed layer found, and not of the contact's own crystal and face, and the interface energy includes the heat of that reaction, as far as this thin cell and short search let it go", "the search could add or remove atoms at the chemical potentials given, as if from a reservoir, and the interface energy includes what that gained; had the two crystals been their only source, with pure elements left over or the alloy's proportions shifted, the same cells would give 1.22 J/m², or less if those elements reacted in turn"]}, "run_times": ["structure search with the learned potential PET-MAD, 4 runs (89 to 177 atoms): 569 to 1,240 s each on 16 vCPUs (AMD EPYC).", "r²SCAN relaxation in our DFT code, 4 runs (89 to 177 atoms): 158 to 745 s each on 16 vCPUs (AMD EPYC).", "r²SCAN single point in our DFT code (89 atoms): 431 s on 16 vCPUs (AMD EPYC).", "r²SCAN single point in our DFT code, 2 runs (176 to 177 atoms): 186 to 365 s each on 60 vCPUs (Intel Xeon).", "r²SCAN single point in our DFT code (144 atoms): 243 s on 16 vCPUs (AMD EPYC)."]}